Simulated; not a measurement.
{"formula": "Cu3AuS2", "space_group": "R-3m", "property": "effective masses", "method": {"name": "r²SCAN without spin–orbit coupling or phonons, as the bare bands' conductivity masses, averaged over each edge's carriers at 300 K", "program": "The DFT code and BoltzTraP2 26.3.1", "known_error": "In our tests against HSE06 with spin–orbit coupling, r²SCAN's mean masses were 8% off for the electrons of 12 semiconductors and 13% off for the holes of nine, which were mostly too light."}, "notes": ["A carrier's mass is the harmonic mean over directions.", "The distance to the next band is the least at one k-point, among the states within 0.1 eV of the edge.", "Spin–orbit coupling on its heavy atoms can change the masses markedly.", "Spin–orbit coupling splits a degenerate valence top, and can make the holes' density-of-states mass lighter.", "The remaining notes are on the crystal's structure and ground state.", "r²SCAN puts Cu's and Ag's filled d levels too high, so such a compound's gap is typically 0.6 to 1.1 eV too narrow, and can close.", "With spin–orbit coupling a gap in r²SCAN is usually too narrow, so it needn't be nearer the real one than the gap without."], "values": {"electron_mass_mₑ": 0.28, "electron_masses_by_direction_mₑ": {"in the ab plane": 0.29, "along c": 0.28}, "electron_density_of_states_mass_mₑ": 0.48, "effective_density_of_conduction_states_at_300_K_per_cm3": 8.3e+18, "conduction_bottom_at": "Γ", "distance_to_the_next_conduction_band_eV": 0.0, "hole_mass_mₑ": 1.6, "hole_masses_by_direction_mₑ": {"in the ab plane": 2.0, "along c": 1.2}, "hole_density_of_states_mass_mₑ": 3.2, "effective_density_of_valence_states_at_300_K_per_cm3": 1.4e+20, "valence_top_at": "Γ", "distance_to_the_next_valence_band_eV": 0.0}, "structure": {"cell": {"a": 6.947, "c": 8.984}, "sites": [["Cu", "9d", 0.5, 0, 0.5], ["Au", "3b", 0, 0, 0.5], ["S", "6c", 0, 0, 0.244]], "relaxed_in": "r²SCAN", "starting_structure": "a calculated one from the Alexandria database"}, "ground_state": {"method": "r²SCAN", "program": "dft", "energy_above_hull_meV_per_atom": 99, "magnetic_order": "none"}, "notes_on_the_results": {"notes": ["Two bands meet at the conduction bottom, to within 5 meV.", "Two bands meet at the valence top, to within 5 meV.", "The remaining notes are on the crystal's structure and ground state.", "Another structure of this formula, one built by analogy in space group R32, lies 33 meV per atom below the crystal."]}, "run_times": {"this_property": ["r²SCAN single point with band energies, 4 runs (6 atoms, 108 k-points): from 12 s (bands at 256 k-points) to 18 s (bands at 226 k-points) on 4 vCPUs, summing to 62 s.", "r²SCAN single point with band energies, 2 runs (6 atoms, 108 k-points, bands at 320 k-points): 7 to 8 s each on 16 vCPUs (AMD EPYC).", "BoltzTraP2, band interpolation and Boltzmann transport (6 atoms, 5 bands, 696 irreducible k-points): 36 s on 4 vCPUs (AMD EPYC).", "Together these used 11 vCPU-minutes."]}}